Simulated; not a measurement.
{"formula": "Sr3UPu2P6", "space_group": "C2/m", "property": "relaxed structure and formation energy", "method": {"name": "r²SCAN+rVV10", "program": "dft", "known_error": "On compounds of Pa to Cm in our tests, with or without rVV10, it missed over 50 measured formation enthalpies by 0.07 to 0.08 eV per atom and 147 volumes by 2.2% on average."}, "notes": ["A learned potential took the relaxation's first steps, and DFT finished it. No distortion of lower symmetry was looked for, except any that an order of spins or orbitals brings, so the crystal may be unstable against one.", "The values with spin–orbit coupling rest on a further run, with no atom moved and the spins started along c. All the others leave it out. With Pa to Cm we haven't tested the coupling's effect on the formation energy against measurement, and it can differ much between functionals and between programs.", "The hull is built from a list of measured and predicted phases of these elements, in the same method. Most of those were relaxed by a learned potential and then loosely by DFT, which in a few left the potential's cell as it was.", "In our tests the cohesive energies of Th to Cm missed by up to 1 eV per atom.", "The density takes Pu's mass number as 244.", "The states at the Fermi level are averaged over about 0.1 eV.", "A label such as Sr1 counts that element's sites, in the structure's order.", "Our list of phases has no other structure of this formula, so none was compared.", "A partly filled 5f shell has several states in r²SCAN, and a calculation can end in one that is up to 0.1 eV per atom above the lowest, with another gap and another ranking of the magnetic orders. In our tests, r²SCAN's volumes for metals with moments on uranium, plutonium or americium ran from 6% too small to 15% too large.", "The moments on uranium and plutonium are the spins alone, without the orbital moment, which opposes the spin and is usually as large or larger. The real moments on uranium and plutonium, and their order, may be quite different, and in many such metals they vanish. With five 5f electrons plutonium's real moment is about 1 μB at most, and with six it is zero, so a larger spin here doesn't mean a larger real moment.", "Uranium and plutonium have no stable isotopes, so this crystal is radioactive.", "r²SCAN+rVV10 can give a metal moments that are too large, or that the real one lacks, and can choose the wrong order."], "caution": "Some of these results are doubtful; see the notes after them.", "structure": {"cell": {"a": 7.196, "b": 12.46, "c": 7.304, "beta": 109.17}, "sites": [["Sr", "2a", 0, 0, 0], ["Sr", "4g", 0, 0.3318, 0], ["U", "2d", 0, 0.5, 0.5], ["Pu", "4h", 0, 0.1662, 0.5], ["P", "4i", 0.2468, 0, 0.7154], ["P", "8j", 0.234, 0.3373, 0.7152]], "relaxed_in": "r²SCAN+rVV10", "before_relaxation": {"source": "a calculated one from the Alexandria database", "space_group": "C2/m", "cell": {"a": 7.182, "b": 12.439, "c": 7.273, "beta": 109.22}, "sites": [["Sr", "2a", 0, 0, 0], ["Sr", "4g", 0, 0.3316, 0], ["U", "2d", 0, 0.5, 0.5], ["Pu", "4h", 0, 0.1665, 0.5], ["P", "4i", 0.2464, 0, 0.7096], ["P", "8j", 0.2318, 0.338, 0.7099]]}}, "values": {"formation_energy_eV_per_atom": -1.356, "energy_above_hull_meV_per_atom": 0, "cohesive_energy_eV_per_atom": 4.73, "band_gap_eV": 0.0, "states_at_fermi_level_per_eV_per_atom": 0.69, "unenhanced_sommerfeld_coefficient_mJ_per_K2_per_mol_of_atoms": 1.64, "density_g_per_cm3": 6.31, "volume_Å3_per_atom": 25.78, "magnetic_order": "antiferromagnetic", "kind_of_order_is_decided_in_this_method": false, "net_moment_μB_per_formula_unit": 0.0, "formation_energy_with_spin_orbit_eV_per_atom": -1.377, "band_gap_with_spin_orbit_eV": 0.0, "states_at_fermi_level_with_spin_orbit_per_eV_per_atom": 0.74, "dimensions_of_bonding": 3, "is_polar": false, "nearest_neighbours_Å": {"U–P": 2.77, "Pu–P": 2.84, "Sr–P": 3.08}, "neighbours": {"Sr1": "6 P (4 at 3.08 and 2 at 3.15 Å) [SrP₆ octahedron, angles 82 to 98°]", "Sr2": "6 P (2 at 3.08, 2 at 3.09 and 2 at 3.13 Å) [SrP₆ octahedron, angles 82 to 97°]", "U": "6 P at 2.77 Å [UP₆ octahedron, angles 86 to 94°]", "Pu": "6 P (2 at 2.84 and 4 at 2.85 Å) [PuP₆ octahedron, angles 83 to 95°]", "P1": "1 U at 2.77 Å, 2 Pu at 2.84 Å and 3 Sr (2 at 3.09 and 1 at 3.15 Å)", "P2": "1 U at 2.77 Å, 2 Pu at 2.85 Å and 3 Sr (2 at 3.08 and 1 at 3.13 Å)"}, "lowest_mixture_of_other_formulas": [{"formula": "Sr2UP3", "space_group": "C2/m", "share_of_atoms": 0.5, "formation_energy_eV_per_atom": -1.316, "structure_is_from": "Alexandria"}, {"formula": "PuP", "space_group": "Fm-3m", "share_of_atoms": 0.333, "formation_energy_eV_per_atom": -1.449, "structure_is_from": "the Materials Project"}, {"formula": "SrP", "space_group": "P-62m", "share_of_atoms": 0.167, "formation_energy_eV_per_atom": -1.258, "structure_is_from": "the Materials Project"}], "energy_above_that_mixture_meV_per_atom": -6}, "notes_on_the_results": {"notes": ["Through its 6 P, each Sr shares edges with 6 Sr, 2 U and 4 Pu, and corners with 2 U and 4 Pu. Through its 6 P, U shares edges with 6 Sr and 6 Pu, and corners with 6 Sr. Through its 6 P, Pu shares edges with 6 Sr, 3 U and 3 Pu, and corners with 6 Sr.", "The formation energy is relative to fcc Sr (ferromagnetic in r²SCAN+rVV10, unlike the real metal; the moments lower that metal by about 8 meV per Sr atom), α-U, distorted δ-Pu (not its usual form, antiferromagnetic in r²SCAN+rVV10, unlike the real metal) and black P (measured enthalpies usually start from red P or else from white P, which lies higher).", "The magnetic order is undecided, since the lowest states are too close to rank with confidence.", "Its Fermi level lies less than 0.1 eV above a gap of about 0.4 eV, with 4 electrons between them for every 48 atoms. DFT can miss strong correlation in the 5f bands of uranium and plutonium, so the real states at the Fermi level may be quite different."]}, "run_times": {"relaxation_and_ground_state": ["The learned potential PET-OMat, first guess at the structure, which DFT may not use (12 atoms): 9 s on 4 vCPUs (Intel Xeon).", "r²SCAN+rVV10 single point (12 atoms, 32 k-points, spin-polarised): 4.4 min on 4 vCPUs (Intel Xeon).", "r²SCAN+rVV10 single point, 24 runs (spin-polarised): from 32 s (12 atoms, 120 k-points, light settings) to 26 min (48 atoms, 30 k-points, light settings) on 16 vCPUs, summing to 2.1 h.", "r²SCAN+rVV10 single point, 4 runs (spin-polarised): from 17 min (24 atoms, 144 k-points) to 2.6 h (48 atoms, 96 k-points) on 32 vCPUs (Intel Xeon), summing to 5.8 h.", "r²SCAN+rVV10 relaxation, 3 runs (spin-polarised): from 4.7 min (24 atoms, 75 k-points, 5 steps) to 12 min (12 atoms, 135 k-points, 7 steps) on 16 vCPUs, summing to 27 min.", "r²SCAN+rVV10 relaxation, 4 runs (spin-polarised): from 69 min (48 atoms, 40 k-points, 4 steps) to 3.7 h (48 atoms, 96 k-points, 7 steps) on 32 vCPUs (Intel Xeon), summing to 7.7 h.", "r²SCAN+rVV10 relaxation, with its SCF unconverged, 3 runs (48 atoms, spin-polarised): from 4.4 min (40 k-points) to 58 min (96 k-points) on 16 vCPUs, summing to 75 min.", "r²SCAN+rVV10 single point, with its SCF unconverged, 2 runs (48 atoms, 96 k-points, spin-polarised): 18 to 34 min each on 16 vCPUs (Intel Xeon).", "r²SCAN+rVV10 single point with band energies, with its SCF unconverged, 2 runs (48 atoms, 96 k-points, bands at 60 k-points, spin-polarised): 25 to 34 min each on 16 vCPUs (Intel Xeon).", "r²SCAN+rVV10 single point with band energies (48 atoms, 96 k-points, bands at 60 k-points, spin-polarised): 2.8 h on 32 vCPUs (Intel Xeon).", "r²SCAN+rVV10 single point with density of states (48 atoms, 16 k-points, 128-point k-mesh for the density of states, spin-polarised): 22 min on 16 vCPUs (Intel Xeon).", "r²SCAN+rVV10+SOC single point with density of states, with its SCF unconverged (48 atoms, 16 k-points, 128-point k-mesh for the density of states): 1.9 h on 16 vCPUs (Intel Xeon).", "r²SCAN+rVV10+SOC single point with density of states (48 atoms, 16 k-points, 128-point k-mesh for the density of states): 3.5 h on 32 vCPUs (Intel Xeon).", "Together these used 762 vCPU-hours."]}}